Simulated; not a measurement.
{"formula": "Zr4ZnC2S", "space_group": "P-6m2", "property": "optical response and colour of a metal", "method": {"name": "r²SCAN", "program": "dft", "known_error": "In our tests on 21 metals, its reflectance near 633 nm missed the measured one by 4 percentage points in the median, but by 19 to 28 in copper, TiN and AuAl₂, and in an earlier test by 38 in VN."}, "notes": ["The spectrum is that of independent particles, without local fields or spin–orbit coupling. The free electrons' damping isn't calculated, but taken as 0.1 eV. The transitions between bands are smeared by 0.1 eV, and their lifetimes, which would smooth peaks and dips, are left out.", "A reflectance is a flat surface's at normal incidence, and the colour is that of its mirror reflection in daylight. They and ε are means over polarisations. The film is free-standing and has that mean ε, and the sunlight is AM1.5G. The sphere is far smaller than the wavelength, and a value for a range is a mean over photon energy. The dip is the lowest clear local minimum from 390 to 750 nm, and its place is only rough.", "The lowest plasmon is taken as the first energy at which ε₁ rises through zero with an ε₂ under 2, or under 5 if that zero is sharp. The strongest peak of energy loss can lie far higher. Over 8 eV ε₁ often grazes zero, so the plasmon can be many eV wide, and another zero could have counted. Its energy hasn't been tested against measurement."], "values": {"unscreened_plasma_energy_of_free_electrons_eV": 3.29, "least_unscreened_plasma_energy_over_polarisations_eV": 1.72, "polarisation_of_plasmon_and_onset": "across c", "lowest_plasmon_eV": 18.75, "interband_onset_eV": null, "reflectance_percent": {"450 nm": 42, "550 nm": 38, "633 nm": 44, "650 nm": 45}, "permittivity_at_633_nm": {"ε1": 0.76, "ε2": 12}, "dip_in_reflectance": {"wavelength_nm": 550, "reflectance_percent": 38}, "interband_ε2": {"0.5 eV": 28, "0.75 eV": 27, "1 eV": 39, "1.25 eV": 24, "1.5 eV": 17, "2 eV": 11, "3 eV": 11, "5 eV": 7.9}, "colour_CIELAB": {"L*": 69, "a*": 4, "b*": -2, "C*": 5}, "sunlight_absorbed_by_an_opaque_piece_percent": 50, "daylight_through_a_10_nm_film_percent": 39, "width_of_hyperbolic_range_eV": 0.0, "absorption_of_a_small_sphere_in_water_um2_per_um3": {"400 to 700 nm": 16, "700 to 1350 nm": 7.0}, "mean_interband_ε2_from_800_to_2500_nm": 28}, "structure": {"cell": {"a": 3.376, "c": 13.239}, "sites": [["Zr", "2g", 0, 0, 0.3614], ["Zr", "2h", "1/3", "2/3", 0.1728], ["Zn", "1a", 0, 0, 0], ["C", "2i", "2/3", "1/3", 0.2667], ["S", "1d", "1/3", "2/3", 0.5]], "relaxed_in": "r²SCAN", "starting_structure": "a calculated one from the Open Quantum Materials Database"}, "ground_state": {"method": "r²SCAN", "program": "dft", "energy_above_hull_meV_per_atom": 60, "magnetic_order": "none"}, "notes_on_the_results": {"notes": ["The free electrons' plasma energy is 3.29 eV (3.8 across c and 1.7 along c). The plasmon is given for light polarised across c, where the crystal conducts best. That polarisation's ε₁ first rises through zero at 0.68 eV, but with an ε₂ of 27 that is too damped to count as a plasmon. The lowest zero that is sharp, or has little loss, is the plasmon at 18.75 eV.", "Up to 8 eV, the mean ε₂ of the transitions between bands has local peaks of 39 at 1.0 eV and 9.8 at 6.6 eV. For light polarised across c, the ε₂ of the transitions between bands is already over 1 at 0.3 eV, the lowest energy that is looked at, so no onset is given. A clear window, in which it stays under 1 just above the plasmon, is looked for only where the plasmon lies under 5 eV.", "At 633 nm, by axis, ε is −1.2 + 14i across c and 4.7 + 8.8i along c. Depending on the polarisation, it reflects 50% across c and 34% along c, a contrast of 16 points.", "The absorption of a small sphere of it in water has no strong, clear peak between 0.5 and 5 eV, but rises to 49 μm² per μm³ by 5 eV. The sphere's plasmon needs ε₁ near −3.5 and a small ε₂.", "From 1.05 eV to 2.09 eV, ε₁ is negative for one polarisation and positive for another, and that is the widest of several such stretches. But to count as hyperbolic it has to be larger in size than ε₂ in both, and no such range is 0.05 eV wide. Within that stretch it comes nearest at 1.52 eV, where ε is −4.7 + 18i across c and 1.5 + 16i along c."]}, "run_times": {"this_property": ["r²SCAN single point with independent-particle optics (8 atoms, 676 k-points, 98 bands, k·p interpolation between the k-points): 86 s on 4 vCPUs (Intel Xeon)."]}}